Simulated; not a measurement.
{"subject": "A step of wet etching: the Si–O bond of Si(OSi(OH)₃)₂F–OSi(OH)₃, attacked in water by H₃O⁺ (hydrolysis), with 3 further water molecules", "context": "The cluster is a free molecule that stands for one site of SiO₂, with no lattice to hold it. The etchant is met in acid baths. Clusters and etchants are crossed systematically, so this needn't be a workable etch, and one step's rate isn't a film's etch rate.", "cluster_smiles": "O[Si](O)(O)O[Si:1](F)(O[Si](O)(O)O)[O:2][Si](O)(O)O", "etchant_smiles": "[OH3+:3]", "numbered_atoms": "1 is the centre, 2 leaves it, and 3 or an atom like it attacks. Protons on N, O, S and halogens are free to move, so the names are of the starting forms.", "total_charge": 1, "method": {"search": "A learned potential (OrbMol-v2), with a correction for the solvent that we fitted to DFT, searched at random for the complexes, intermediates and saddles, with protons passing directly or by way of the other molecules. It kept only paths on which the named etchant breaks the named bond, though a water may bind the centre too, and which leave the cluster's other bonds whole. So an attack by another of the molecules, on another bond or on a capping group may be faster. Most of that search ran on a quicker network that we taught to copy the potential, which then refined the lowest. All structures are closed shells, so no path by way of radicals, or of the solid's own electrons and holes, was searched.", "structures_and_vibrations": "B3LYP-D4 in PySCF, in a C-PCM continuum of water with SMD's radii (but at least 2 Å for metals), then converged the lowest candidates, followed each saddle downhill to both its ends by relaxations in short steps, and gave the vibrations, by differences of its forces. Its basis is def2-SVP on H to F, and def2-TZVP on heavier atoms without the main groups' f functions, with diffuse functions on N, chalcogens and halogens. Every structure, vibration and energy here is from DFT or beyond. ", "energies": "Final energies are single points by PySCF, in the def2-TZVPD basis with density fitting, in SMD's continuum of water at 25 °C, with SMD18's radii for Br and I and at least 2 Å for each metal. Elements past Kr have def2's scalar-relativistic core potentials, and there is no other relativity, no spin–orbit coupling and no counterpoise correction. The second continuum is C-PCM, with 1.2 times the van der Waals radii (1.32 Å for H, and at least 2.4 Å for metals) and no surface tensions. The values in a vacuum are on the same structures. There most ions with two or more negative charges don't bind their last electrons, which only the basis holds in. CCSD(T) is a composite estimate of its basis limit in a vacuum, with ωB97M-V's solvation energy added: Hartree–Fock in quadruple zeta, MP2's correlation extrapolated from triple and quadruple zeta (both by PySCF), and Psi4's DLPNO-CCSD(T) less its local MP2 in triple zeta, with its normal cut-offs, but for a tight one on pairs and looser ones on triples. The bases are jun-cc-pV(n+d)Z for H, B to F and Al to Cl, cc-pwCVnZ for the d block, and aug-cc-pwCVnZ less its highest diffuse shell for the heavier p block, with core potentials from Cu on. The d block's outer cores and the heavier p block's d shells are correlated, and other cores are frozen. On 14 small reactions of ours, the local approximation was 0.014 eV (0.6% of their mean size) from canonical CCSD(T) on average, and at most 0.04 eV (3%), and bound every complex a little too weakly.", "charges_and_bond_orders": "Charges, Wiberg's bond orders (both in intrinsic atomic orbitals) and frontier levels are ωB97M-V's in SMD. Atoms are numbered by their lines in that point's own structure, and angles are in degrees.", "free_energies": "A free energy adds to each method's energy the zero-point and thermal terms of a rigid rotor and harmonic oscillator, with Grimme's free-rotor entropy for soft modes, at 1 mol/L. Each state is the lowest arrangement that was found for it, with no symmetry number or entropy of conformers, so values are for one bond. Changes of conformer and of hydrogen bonds, the moves of protons away from an intermediate's centre or within the reactants' and products' complexes, and a metal's uptake of water are all taken to be fast.", "barriers_and_rates": "The barrier is the largest rise in free energy along the path, from the separate reactants, their complex, or any intermediate that is reached before that rise's top. B3LYP-D4, with estimated thermal terms, judges which minima off the path are so reached. But where such a minimum seemed deep enough to raise the barrier, and its way in lay within about 30 kJ/mol of that top, ωB97M-V at 25 °C settles it for all methods. Every method's barrier is along the path that is lowest by ωB97M-V, which needn't be its own lowest. Rates are Eyring's, with no tunnelling or recrossing. The continuum is that of pure water at 25 °C at every temperature, which is a rough stand-in for a hot or concentrated bath, and its own entropy is counted in the energy. Bringing molecules together costs a gas's entropy here, so a barrier from the separate reactants probably grows too fast with temperature, by roughly 15 kJ/mol in 100 K, and these rates give no reliable activation energy."}, "known_errors": "These calculations missed their check against measurements, in every method. On 31 measured rates of molecules in water, ωB97M-V's barriers are 13 kJ/mol (17%) off on average, which is over a hundredfold in rate. It orders 49 of 53 clearly different pairs of molecules' rates rightly, but its differences are about as far off as the measured ones are large. Against 19 etch rates of Si, Ge and their compounds, each taken as one site's barrier, it's 27 kJ/mol (30%) off, and orders only 16 of 21 clear pairs rightly, so it doesn't predict selectivities. Its 22 activation energies are 30 kJ/mol (51%) too low on average. No molecule tested an oxidation, fluoride's attack on Si, or any bond of Si or Ge but Si–O, and nothing tested HfO₂, ZrO₂, a low-k film or any III–V compound but AlN. For Si–O bonds, ωB97M-V's barriers are 13 kJ/mol (19%) too high on average for four methylsiloxanes with H₃O⁺ and OH⁻, but 30 (30%) too low against six etch rates of silica. H₃O⁺ has to stay beside the bond, and one of its own few waters attacks, so its barrier is probably higher than in a bath. Water's own path also runs in such a bath, so a barrier above water's doesn't mean that this etchant slows the step. In our own tests, three new searches in place of the one, with an earlier and less thorough way of following them up, moved 102 barriers by 4 kJ/mol (6%) on average, 13 of them by over 10, and by at most 26. Converging and vibrating the structures again in a triple-zeta basis on every atom moved 21 smaller cases' barriers by 1.2 kJ/mol (1.4%) on average, and by at most 4. The forces leave out the grid's response. Adding it, on a finer grid, moved 34 structures' free energies by 0.3 kJ/mol on average (0.4% of a typical barrier), and by at most 3.", "separate_reactants": {"about": "The zero of every level is the cluster alone at 1 mol/L, and the etchant together with its waters at 1 mol/L, each in the continuum.", "cluster": {"centre": "Si6", "centre's_charge": 2.04, "centre's_neighbours": [{"atoms": "Si6–O13", "group": "O(Si), which leaves", "length_ang": 1.612, "bond_order": 0.74, "charge": -1.02, "hydrogen_bonds_accepted": 0}, {"atoms": "Si6–O5", "group": "O(Si)", "length_ang": 1.611, "bond_order": 0.74, "charge": -1.02, "hydrogen_bonds_accepted": 0, "angle_from_the_leaving_atom": 111}, {"atoms": "Si6–F7", "group": "F", "length_ang": 1.593, "bond_order": 0.65, "charge": -0.57, "hydrogen_bonds_accepted": 0, "angle_from_the_leaving_atom": 108}, {"atoms": "Si6–O8", "group": "O(Si)", "length_ang": 1.611, "bond_order": 0.74, "charge": -1.02, "hydrogen_bonds_accepted": 0, "angle_from_the_leaving_atom": 111}], "highest_filled_eV": -11.605, "lowest_empty_eV": 0.393}, "etchant_with_its_waters": {"molecules": "H₃O⁺ + 3 H₂O", "highest_filled_eV": -12.24, "imaginary_modes_counted_as_real_per_cm": ["30i"]}}, "mechanism": "associative: the centre takes a new group, and the bond breaks afterwards", "lowest_path_found": [{"point": "the reactants' complex", "molecules": "Si₄H₉O₁₂F + H₃O⁺ + 3 H₂O", "energy_without_thermal_terms_by_ωB97M-V_kJ_per_mol": -50.5, "centre": "Si6", "centre's_charge": 2.03, "centre's_neighbours": [{"atoms": "Si6–O13", "group": "O(Si), which leaves", "length_ang": 1.613, "bond_order": 0.73, "charge": -1.01, "hydrogen_bonds_accepted": 0}, {"atoms": "Si6–O5", "group": "O(Si)", "length_ang": 1.606, "bond_order": 0.76, "charge": -1.02, "hydrogen_bonds_accepted": 0, "angle_from_the_leaving_atom": 112}, {"atoms": "Si6–F7", "group": "F", "length_ang": 1.594, "bond_order": 0.65, "charge": -0.57, "hydrogen_bonds_accepted": 0, "angle_from_the_leaving_atom": 107}, {"atoms": "Si6–O8", "group": "O(Si)", "length_ang": 1.615, "bond_order": 0.73, "charge": -1.01, "hydrogen_bonds_accepted": 0, "angle_from_the_leaving_atom": 111}]}, {"point": "saddle 1", "what": "Between the two ends of its descents, Si6–O19 forms.", "unstable_mode_per_cm": "124i", "that_mode_mostly_changes": ["Si6–O19"], "free_energy_at_25_C_kJ_per_mol": {"ωB97M-V": 78.9, "PBE0-D3(BJ)": 79.6, "r²SCAN-D4": 76.0, "LC-ωPBE-D3(BJ)": 83.7, "ωB97M-V in C-PCM": 79.8}, "energy_without_thermal_terms_by_ωB97M-V_kJ_per_mol": 0.8, "centre": "Si6", "centre's_charge": 1.98, "centre's_neighbours": [{"atoms": "Si6–O13", "group": "O(Si), which leaves", "length_ang": 1.668, "bond_order": 0.64, "charge": -1.02, "hydrogen_bonds_accepted": 0}, {"atoms": "Si6–O5", "group": "O(Si)", "length_ang": 1.625, "bond_order": 0.71, "charge": -1.01, "hydrogen_bonds_accepted": 0, "angle_from_the_leaving_atom": 101}, {"atoms": "Si6–F7", "group": "F", "length_ang": 1.605, "bond_order": 0.64, "charge": -0.57, "hydrogen_bonds_accepted": 0, "angle_from_the_leaving_atom": 97}, {"atoms": "Si6–O8", "group": "O(Si)", "length_ang": 1.623, "bond_order": 0.7, "charge": -1.01, "hydrogen_bonds_accepted": 0, "angle_from_the_leaving_atom": 101}, {"atoms": "Si6–O19", "group": "OH₂", "length_ang": 2.261, "bond_order": 0.23, "charge": -0.74, "hydrogen_bonds_accepted": 0, "angle_from_the_leaving_atom": 176}]}, {"point": "intermediate 1", "what": "an adduct", "molecules": "Si₄H₁₁O₁₃F + H₃O⁺ + 2 H₂O", "free_energy_at_25_C_kJ_per_mol": {"ωB97M-V": 77.6, "PBE0-D3(BJ)": 76.6, "r²SCAN-D4": 73.1, "LC-ωPBE-D3(BJ)": 77.6, "ωB97M-V in C-PCM": 82.0}, "energy_without_thermal_terms_by_ωB97M-V_kJ_per_mol": -0.7, "centre": "Si6", "centre's_charge": 1.96, "centre's_neighbours": [{"atoms": "Si6–O13", "group": "O(Si), which leaves", "length_ang": 1.705, "bond_order": 0.6, "charge": -1.02, "hydrogen_bonds_accepted": 0}, {"atoms": "Si6–O5", "group": "O(Si)", "length_ang": 1.647, "bond_order": 0.68, "charge": -1.02, "hydrogen_bonds_accepted": 0, "angle_from_the_leaving_atom": 96}, {"atoms": "Si6–F7", "group": "F", "length_ang": 1.623, "bond_order": 0.61, "charge": -0.59, "hydrogen_bonds_accepted": 0, "angle_from_the_leaving_atom": 93}, {"atoms": "Si6–O8", "group": "O(Si)", "length_ang": 1.638, "bond_order": 0.67, "charge": -1.02, "hydrogen_bonds_accepted": 0, "angle_from_the_leaving_atom": 96}, {"atoms": "Si6–O19", "group": "OH₂", "length_ang": 1.95, "bond_order": 0.38, "charge": -0.7, "hydrogen_bonds_accepted": 0, "angle_from_the_leaving_atom": 176}], "imaginary_modes_counted_as_real_per_cm": ["30i"]}, {"point": "saddle 2", "what": "Between the two ends of its descents, H36 moves from O19 to O13.", "unstable_mode_per_cm": "508i", "that_mode_mostly_changes": ["O19–H36", "O13–H36"], "free_energy_at_25_C_kJ_per_mol": {"ωB97M-V": 89.0, "PBE0-D3(BJ)": 89.8, "r²SCAN-D4": 82.3, "LC-ωPBE-D3(BJ)": 89.7, "ωB97M-V in C-PCM": 86.1}, "energy_without_thermal_terms_by_ωB97M-V_kJ_per_mol": 15.3, "note": "By ωB97M-V, with the thermal terms, it lies under a neighbouring minimum, and so is no barrier from that side.", "centre": "Si6", "centre's_charge": 1.96, "centre's_neighbours": [{"atoms": "Si6–O13", "group": "OH(Si), which leaves", "length_ang": 1.848, "bond_order": 0.45, "charge": -0.9, "hydrogen_bonds_accepted": 0}, {"atoms": "Si6–O5", "group": "O(Si)", "length_ang": 1.63, "bond_order": 0.69, "charge": -1.01, "hydrogen_bonds_accepted": 0, "angle_from_the_leaving_atom": 91}, {"atoms": "Si6–F7", "group": "F", "length_ang": 1.609, "bond_order": 0.64, "charge": -0.57, "hydrogen_bonds_accepted": 0, "angle_from_the_leaving_atom": 89}, {"atoms": "Si6–O8", "group": "O(Si)", "length_ang": 1.629, "bond_order": 0.7, "charge": -1.02, "hydrogen_bonds_accepted": 0, "angle_from_the_leaving_atom": 91}, {"atoms": "Si6–O20", "group": "OH₂", "length_ang": 1.854, "bond_order": 0.45, "charge": -0.7, "hydrogen_bonds_accepted": 0, "angle_from_the_leaving_atom": 175}], "other_changing_bonds": [{"atoms": "O13–H36", "length_ang": 1.174, "bond_order": 0.45}, {"atoms": "O19–H36", "length_ang": 1.254, "bond_order": 0.38}]}, {"point": "intermediate 2", "what": "an adduct", "molecules": "Si₄H₁₂O₁₃F⁺ + 3 H₂O", "free_energy_at_25_C_kJ_per_mol": {"ωB97M-V": 93.5, "PBE0-D3(BJ)": 91.6, "r²SCAN-D4": 85.7, "LC-ωPBE-D3(BJ)": 92.1, "ωB97M-V in C-PCM": 92.1}, "energy_without_thermal_terms_by_ωB97M-V_kJ_per_mol": 17.1, "centre": "Si6", "centre's_charge": 1.97, "centre's_neighbours": [{"atoms": "Si6–O13", "group": "OH(Si), which leaves", "length_ang": 1.902, "bond_order": 0.4, "charge": -0.86, "hydrogen_bonds_accepted": 0}, {"atoms": "Si6–O5", "group": "O(Si)", "length_ang": 1.621, "bond_order": 0.7, "charge": -1.02, "hydrogen_bonds_accepted": 0, "angle_from_the_leaving_atom": 90}, {"atoms": "Si6–F7", "group": "F", "length_ang": 1.612, "bond_order": 0.63, "charge": -0.57, "hydrogen_bonds_accepted": 0, "angle_from_the_leaving_atom": 86}, {"atoms": "Si6–O8", "group": "O(Si)", "length_ang": 1.625, "bond_order": 0.71, "charge": -1.02, "hydrogen_bonds_accepted": 0, "angle_from_the_leaving_atom": 91}, {"atoms": "Si6–O20", "group": "OH₂", "length_ang": 1.818, "bond_order": 0.47, "charge": -0.71, "hydrogen_bonds_accepted": 0, "angle_from_the_leaving_atom": 173}]}, {"point": "saddle 3", "what": "Between the two ends of its descents, Si6–O13 breaks and H32 moves from O20 to O18.", "unstable_mode_per_cm": "360i", "that_mode_mostly_changes": ["O18–H32", "O20–H32"], "free_energy_at_25_C_kJ_per_mol": {"ωB97M-V": 89.1, "PBE0-D3(BJ)": 87.7, "r²SCAN-D4": 80.6, "LC-ωPBE-D3(BJ)": 88.1, "ωB97M-V in C-PCM": 85.4}, "energy_without_thermal_terms_by_ωB97M-V_kJ_per_mol": 19.1, "note": "By ωB97M-V, with the thermal terms, it lies under a neighbouring minimum, and so is no barrier from that side.", "centre": "Si6", "centre's_charge": 1.97, "centre's_neighbours": [{"atoms": "Si6–O13", "group": "OH(Si), which leaves", "length_ang": 1.953, "bond_order": 0.37, "charge": -0.85, "hydrogen_bonds_accepted": 0}, {"atoms": "Si6–O5", "group": "O(Si)", "length_ang": 1.619, "bond_order": 0.71, "charge": -1.02, "hydrogen_bonds_accepted": 0, "angle_from_the_leaving_atom": 88}, {"atoms": "Si6–F7", "group": "F", "length_ang": 1.609, "bond_order": 0.64, "charge": -0.57, "hydrogen_bonds_accepted": 0, "angle_from_the_leaving_atom": 85}, {"atoms": "Si6–O8", "group": "O(Si)", "length_ang": 1.631, "bond_order": 0.7, "charge": -1.02, "hydrogen_bonds_accepted": 0, "angle_from_the_leaving_atom": 88}, {"atoms": "Si6–O20", "group": "OH₂", "length_ang": 1.778, "bond_order": 0.51, "charge": -0.75, "hydrogen_bonds_accepted": 0, "angle_from_the_leaving_atom": 174}], "other_changing_bonds": [{"atoms": "O18–H32", "length_ang": 1.263, "bond_order": 0.37}, {"atoms": "O20–H32", "length_ang": 1.158, "bond_order": 0.46}]}, {"point": "the products' complex", "molecules": "Si₃H₇O₉F + SiH₄O₄ + H₃O⁺ + 2 H₂O", "energy_without_thermal_terms_by_ωB97M-V_kJ_per_mol": -27.9, "centre": "Si6", "centre's_charge": 2.03, "centre's_neighbours": [{"atoms": "Si6–O13", "group": "OH(Si), which leaves", "length_ang": 4.663, "bond_order": 0, "charge": -0.93, "hydrogen_bonds_accepted": 0}, {"atoms": "Si6–O5", "group": "O(Si)", "length_ang": 1.614, "bond_order": 0.73, "charge": -1.01, "hydrogen_bonds_accepted": 0}, {"atoms": "Si6–F7", "group": "F", "length_ang": 1.597, "bond_order": 0.65, "charge": -0.57, "hydrogen_bonds_accepted": 0}, {"atoms": "Si6–O8", "group": "O(Si)", "length_ang": 1.606, "bond_order": 0.75, "charge": -1.01, "hydrogen_bonds_accepted": 0}, {"atoms": "Si6–O19", "group": "OH", "length_ang": 1.626, "bond_order": 0.75, "charge": -0.88, "hydrogen_bonds_accepted": 1}]}], "barrier": {"range_over_the_methods_kJ_per_mol": 7.8, "that_range_as_percent_of_ωB97M-V's_barrier": 8, "by_ωB97M-V_it_runs": "from the separate reactants to intermediate 2", "its_parts_by_ωB97M-V_kJ_per_mol": {"energy_in_a_vacuum": -60.8, "the_continuum": 77.9, "zero_point_energy": 12.6, "thermal_enthalpy": -6.1, "minus_T_times_entropy": 69.8}, "the_same_rise_by_the_structures'_B3LYP-D4_kJ_per_mol": 85.6}, "rates": [{"celsius": 25, "barrier_by_ωB97M-V_kJ_per_mol": 93.5, "log10_of_the_rate_per_second_with_1_mol_per_L_of_etchant": {"ωB97M-V": -3.6, "PBE0-D3(BJ)": -3.3, "r²SCAN-D4": -2.2, "LC-ωPBE-D3(BJ)": -3.3, "ωB97M-V in C-PCM": -3.3}, "log10_of_the_dilute_rate_constant_from_the_separate_reactants_by_ωB97M-V_L_per_mol_s": -3.6}, {"celsius": 80, "barrier_by_ωB97M-V_kJ_per_mol": 105.7, "log10_of_the_rate_per_second_with_1_mol_per_L_of_etchant": {"ωB97M-V": -2.8, "PBE0-D3(BJ)": -2.5, "r²SCAN-D4": -1.6, "LC-ωPBE-D3(BJ)": -2.6, "ωB97M-V in C-PCM": -2.6}}, {"celsius": 160, "barrier_by_ωB97M-V_kJ_per_mol": 123.3, "log10_of_the_rate_per_second_with_1_mol_per_L_of_etchant": {"ωB97M-V": -1.9, "PBE0-D3(BJ)": -1.7, "r²SCAN-D4": -1.0, "LC-ωPBE-D3(BJ)": -1.7, "ωB97M-V in C-PCM": -1.7}}], "another_path": {"mechanism": "associative: the centre takes a new group, and the bond breaks afterwards", "points": ["the reactants' complex", "saddle 1", "intermediate 1", {"point": "saddle 4", "what": "Between the two ends of its descents, Si6–O13 breaks, H34 moves from O19 to O13 and H36 moves from O20 to O21.", "unstable_mode_per_cm": "433i", "that_mode_mostly_changes": ["O19–H34", "O13–H34"], "free_energy_at_25_C_kJ_per_mol": {"ωB97M-V": 95.7, "PBE0-D3(BJ)": 93.5, "r²SCAN-D4": 85.6, "LC-ωPBE-D3(BJ)": 93.1, "ωB97M-V in C-PCM": 91.4}, "energy_without_thermal_terms_by_ωB97M-V_kJ_per_mol": 25.9, "centre": "Si6", "centre's_charge": 1.97, "centre's_neighbours": [{"atoms": "Si6–O13", "group": "OH(Si), which leaves", "length_ang": 1.854, "bond_order": 0.44, "charge": -0.89, "hydrogen_bonds_accepted": 0}, {"atoms": "Si6–O5", "group": "O(Si)", "length_ang": 1.626, "bond_order": 0.7, "charge": -1.01, "hydrogen_bonds_accepted": 0, "angle_from_the_leaving_atom": 91}, {"atoms": "Si6–F7", "group": "F", "length_ang": 1.612, "bond_order": 0.63, "charge": -0.57, "hydrogen_bonds_accepted": 0, "angle_from_the_leaving_atom": 88}, {"atoms": "Si6–O8", "group": "O(Si)", "length_ang": 1.634, "bond_order": 0.69, "charge": -1.02, "hydrogen_bonds_accepted": 0, "angle_from_the_leaving_atom": 91}, {"atoms": "Si6–O20", "group": "OH₂", "length_ang": 1.832, "bond_order": 0.46, "charge": -0.71, "hydrogen_bonds_accepted": 0, "angle_from_the_leaving_atom": 174}], "other_changing_bonds": [{"atoms": "O13–H34", "length_ang": 1.164, "bond_order": 0.45}, {"atoms": "O19–H34", "length_ang": 1.263, "bond_order": 0.37}, {"atoms": "O20–H36", "length_ang": 1.067, "bond_order": 0.58}, {"atoms": "O21–H36", "length_ang": 1.421, "bond_order": 0.25}]}, "the products' complex"], "barrier_at_25_C_kJ_per_mol": {"ωB97M-V": 95.7, "PBE0-D3(BJ)": 93.5, "r²SCAN-D4": 85.6, "LC-ωPBE-D3(BJ)": 93.1, "ωB97M-V in C-PCM": 91.4}}, "net_reaction": {"about": "That bond's reaction with the neutral reagent, between separate molecules in the continuum with no explicit water, each at 1 mol/L but for water, which is pure. Against eight measured equilibria, ωB97M-V's net reactions are 28 kJ/mol (109%) too favourable for the four in which HF replaces a borate's OH, and 6 (47%) off on average for the rest.", "smiles": "O + O[Si](O)(O)O[Si](F)(O[Si](O)(O)O)O[Si](O)(O)O >> O[Si](O)(O)O + O[Si](O)(O)O[Si](O)(F)O[Si](O)(O)O", "free_energy_at_25_C_kJ_per_mol": {"ωB97M-V": 7.4, "PBE0-D3(BJ)": 12.2, "r²SCAN-D4": 10.0, "LC-ωPBE-D3(BJ)": 10.5, "CCSD(T)": 10.1, "ωB97M-V in C-PCM": 10.3}, "energy_without_thermal_terms_by_ωB97M-V_kJ_per_mol": 39.8}, "other_saddles_or_held_points": {"about": "These are the structures' own B3LYP-D4 energies, with no thermal terms, above the reactants' complex. None is on the paths above.", "list": [{"between": ["the products' complex", "an adduct"], "is_a_saddle": true, "energy_kJ_per_mol": 77.6, "changing_bonds_ang": ["Si–O 1.89", "O–H 1.26", "O–H 1.17", "O–H 1.42", "O–H 1.07"]}, {"between": ["the products' complex", "an adduct"], "is_a_saddle": true, "energy_kJ_per_mol": 79.0, "changing_bonds_ang": ["Si–O 2.26"]}, {"between": ["an adduct", "an adduct"], "is_a_saddle": true, "energy_kJ_per_mol": 85.4, "changing_bonds_ang": ["O–H 1.24", "O–H 1.18"]}, {"between": ["intermediate 1", "an adduct"], "is_a_saddle": true, "energy_kJ_per_mol": 111.1, "changing_bonds_ang": ["O–H 3.84"]}]}, "starts_in_the_search": 10209, "series": ["SiF–OSi(OH)₃, with F or OSi(OH)₃ on the centre, in which what changes is the number of OSi(OH)₃ groups on the centre", "Si(OSi(OH)₃)₂F–OSi(OH)₃ with each etchant"], "structures_ang": {"the separate cluster": ["O 1.447 1.631 1.562", "Si 2.224 1.327 0.147", "O 2.985 -0.105 0.112", "O 3.304 2.518 -0.088", "O 1.029 1.376 -0.967", "Si -0.309 0.701 -1.556", "F -0.598 1.353 -2.981", "O -1.577 1.007 -0.609", "Si -2.195 1.024 0.904", "O -2.295 -0.567 1.300", "O -3.701 1.633 0.920", "O -1.255 1.888 1.903", "O -0.114 -0.884 -1.768", "Si -0.033 -2.355 -1.057", "O -1.381 -2.660 -0.209", "O 0.190 -3.532 -2.154", "O 1.323 -2.264 -0.135", "H 1.941 1.616 2.397", "H 2.442 -0.926 0.035", "H 3.981 2.428 -0.775", "H -2.549 -0.827 2.199", "H -3.829 2.592 0.853", "H -0.273 1.814 1.831", "H -1.755 -1.947 0.363", "H -0.559 -3.847 -2.684", "H 1.557 -2.996 0.456"], "the reactants' complex": ["O -1.517 -1.526 -0.414", "Si -1.445 -0.500 -1.701", "O -2.703 0.531 -1.713", "O -1.479 -1.341 -3.073", "O -0.024 0.322 -1.579", "Si 0.922 1.251 -0.672", "F 2.089 1.807 -1.605", "O 0.108 2.518 -0.090", "Si -1.165 3.066 0.774", "O -2.440 2.062 0.633", "O -0.582 3.100 2.312", "O -1.686 4.497 0.222", "O 1.616 0.425 0.527", "Si 1.675 0.018 2.104", "O 1.624 -1.618 2.118", "O 3.079 0.467 2.784", "O 0.358 0.583 2.881", "O 0.630 -2.937 0.066", "O 2.253 -2.497 -1.799", "O -2.110 -0.295 1.899", "O 0.862 -2.133 -4.133", "H -1.769 -1.144 0.473", "H -2.776 1.160 -0.963", "H -0.633 -1.647 -3.493", "H -2.444 1.240 1.194", "H -1.124 3.479 3.022", "H -1.069 5.239 0.126", "H 1.755 -2.114 2.941", "H 3.236 1.388 3.043", "H 0.112 1.539 2.835", "H 1.016 -2.498 0.882", "H -0.232 -2.442 -0.134", "H 1.299 -2.748 -0.725", "H 1.787 -2.340 -2.658", "H 2.759 -1.688 -1.622", "H -2.753 -0.679 2.515", "H -1.287 -0.136 2.414", "H 1.243 -1.467 -4.729", "H 0.816 -2.948 -4.660"], "saddle 1": ["O 3.013 -2.666 0.955", "Si 1.545 -2.021 1.216", "O 0.935 -2.357 2.698", "O 0.371 -2.582 0.211", "O 1.720 -0.426 0.998", "Si 1.198 0.868 0.167", "F 2.029 2.223 0.393", "O -0.390 1.001 -0.141", "Si -1.672 1.447 -1.005", "O -2.395 2.684 -0.218", "O -2.608 0.086 -0.975", "O -1.332 1.932 -2.511", "O 1.777 0.519 -1.358", "Si 1.661 -0.358 -2.692", "O 1.081 -1.839 -2.272", "O 3.085 -0.624 -3.437", "O 0.614 0.449 -3.676", "O -0.941 3.772 1.928", "O 0.511 1.479 2.233", "O -2.083 -1.783 0.755", "O -1.299 -0.643 2.923", "H 3.153 -3.618 1.079", "H 1.520 -2.337 3.471", "H 0.534 -2.406 -0.753", "H -2.989 3.288 -0.689", "H -3.475 0.069 -1.410", "H -0.681 1.408 -3.040", "H 1.080 -2.561 -2.920", "H 3.535 0.103 -3.894", "H 0.442 0.119 -4.572", "H -1.910 -1.298 1.642", "H -1.185 -2.162 0.487", "H -1.486 3.503 1.158", "H -0.595 -1.285 3.160", "H -0.153 0.829 2.547", "H -0.408 4.517 1.610", "H -2.329 -1.081 0.066", "H -1.888 -0.586 3.692", "H 0.016 2.336 2.173"], "intermediate 1": ["O 3.069 -2.462 0.470", "Si 1.615 -2.110 1.119", "O 1.329 -2.838 2.548", "O 0.369 -2.651 0.185", "O 1.548 -0.498 1.257", "Si 1.130 0.832 0.382", "F 2.054 2.165 0.447", "O -0.399 0.966 -0.191", "Si -1.713 1.353 -1.014", "O -2.464 2.595 -0.252", "O -2.630 -0.021 -0.913", "O -1.435 1.790 -2.549", "O 1.833 0.315 -1.083", "Si 1.659 -0.374 -2.506", "O 0.775 -1.751 -2.296", "O 3.061 -0.847 -3.198", "O 0.863 0.688 -3.490", "O -0.932 3.726 1.797", "O 0.455 1.499 2.086", "O -1.996 -1.792 0.880", "O -1.373 -0.365 2.965", "H 3.331 -3.389 0.360", "H 1.885 -2.633 3.315", "H 0.446 -2.426 -0.780", "H -3.023 3.208 -0.755", "H -3.515 -0.058 -1.308", "H -0.640 1.408 -2.996", "H 0.661 -2.373 -3.031", "H 3.683 -0.180 -3.526", "H 0.822 0.502 -4.441", "H -1.810 -1.245 1.720", "H -1.105 -2.186 0.590", "H -1.521 3.462 1.057", "H -0.980 -0.934 3.649", "H -0.193 0.862 2.480", "H -0.410 4.469 1.456", "H -2.283 -1.136 0.161", "H -2.140 0.053 3.391", "H -0.030 2.378 2.014"], "saddle 2": ["O -0.402 2.954 -1.311", "Si 0.844 1.999 -0.855", "O 2.183 2.213 -1.763", "O 1.262 2.149 0.715", "O 0.275 0.516 -1.169", "Si 0.173 -1.051 -0.733", "F 0.092 -2.160 -1.896", "O 0.188 -1.466 0.842", "Si -0.152 -0.923 2.339", "O -0.582 0.657 2.273", "O 1.147 -1.069 3.298", "O -1.379 -1.891 2.830", "O -1.673 -0.974 -0.727", "Si -2.751 0.285 -0.881", "O -2.661 1.051 0.567", "O -4.238 -0.352 -1.026", "O -2.442 1.262 -2.132", "O 3.202 -0.206 -2.780", "O -2.597 -2.829 0.531", "O 2.012 -1.284 -0.754", "O 3.015 -0.112 1.448", "H -0.376 3.920 -1.247", "H 2.742 2.999 -1.670", "H 0.622 1.830 1.390", "H -1.400 0.874 1.760", "H 1.983 -0.764 2.876", "H -1.862 -1.724 3.655", "H -3.187 1.851 0.724", "H -4.528 -0.749 -1.861", "H -1.760 1.959 -2.004", "H 3.012 0.731 -2.557", "H 2.521 -0.938 -1.567", "H 4.169 -0.286 -2.766", "H -2.266 -2.672 1.451", "H -2.252 -3.695 0.253", "H -2.127 -1.907 -0.177", "H 2.476 -0.923 0.057", "H 2.741 0.816 1.310", "H 3.979 -0.091 1.560"], "intermediate 2": ["O 0.074 2.865 -2.014", "Si 1.071 1.831 -1.233", "O 2.543 1.924 -1.913", "O 1.221 2.112 0.368", "O 0.318 0.415 -1.487", "Si 0.008 -1.119 -1.064", "F -0.457 -2.175 -2.190", "O 0.098 -1.497 0.514", "Si -0.171 -0.890 2.008", "O -0.573 0.695 1.898", "O 1.145 -1.000 2.941", "O -1.381 -1.826 2.588", "O -1.838 -0.701 -0.887", "Si -2.745 0.682 -1.150", "O -2.538 1.504 0.249", "O -4.300 0.242 -1.270", "O -2.283 1.494 -2.464", "O 3.685 -1.060 0.016", "O -3.010 -2.480 0.402", "O 1.705 -1.717 -1.326", "O 3.041 0.697 1.953", "H 0.205 3.825 -1.992", "H 3.296 1.483 -1.489", "H 0.527 1.754 0.973", "H -1.385 0.979 1.409", "H 1.897 -0.396 2.716", "H -1.735 -1.681 3.478", "H -2.922 2.384 0.383", "H -4.644 -0.158 -2.083", "H -1.478 2.061 -2.423", "H 3.499 -0.424 0.757", "H 2.526 -1.420 -0.718", "H 4.074 -1.845 0.432", "H -2.562 -2.438 1.277", "H -2.855 -3.377 0.064", "H -2.365 -1.490 -0.398", "H 2.020 -1.796 -2.243", "H 2.561 1.390 1.449", "H 3.727 1.151 2.467"], "saddle 3": ["O 0.062 2.922 -1.778", "Si 1.052 1.828 -1.056", "O 2.514 1.893 -1.751", "O 1.237 2.036 0.547", "O 0.232 0.455 -1.358", "Si -0.069 -1.112 -1.081", "F -0.548 -2.038 -2.307", "O -0.112 -1.638 0.462", "Si -0.253 -1.110 1.988", "O -0.527 0.498 2.054", "O 1.206 -1.390 2.667", "O -1.486 -1.988 2.603", "O -1.960 -0.657 -0.906", "Si -2.789 0.791 -0.981", "O -2.480 1.475 0.475", "O -4.374 0.451 -1.062", "O -2.343 1.697 -2.238", "O 3.143 -1.387 0.585", "O 4.429 0.900 -0.080", "O 1.601 -1.696 -1.256", "O -3.091 -2.558 0.317", "H 0.254 3.871 -1.766", "H 3.274 1.556 -1.214", "H 0.621 1.590 1.170", "H -1.334 0.869 1.616", "H 1.413 -1.076 3.561", "H -1.843 -1.802 3.485", "H -2.816 2.361 0.684", "H -4.779 0.188 -1.903", "H -1.504 2.215 -2.183", "H 3.620 -0.525 0.448", "H 2.351 -1.547 -0.386", "H 2.617 -1.314 1.413", "H 5.300 0.696 -0.460", "H 4.608 1.532 0.635", "H -2.485 -1.441 -0.459", "H 2.048 -1.589 -2.111", "H -4.054 -2.465 0.400", "H -2.735 -2.488 1.229"], "the products' complex": ["O -0.231 0.702 -3.152", "Si 0.286 -0.561 -2.251", "O 0.980 -1.787 -3.074", "O -0.921 -1.291 -1.442", "O 1.373 0.113 -1.241", "Si 1.697 0.776 0.194", "F 3.280 0.974 0.262", "O 0.996 2.212 0.358", "Si -0.127 3.278 -0.176", "O -1.216 2.497 -1.128", "O -0.926 3.933 1.065", "O 0.701 4.407 -1.005", "O -0.447 -3.365 0.269", "Si 1.102 -3.826 0.128", "O 1.613 -4.001 -1.411", "O 2.000 -2.663 0.898", "O 1.195 -5.265 0.883", "O -2.509 0.347 -0.042", "O 1.219 -0.184 1.417", "O -1.284 0.085 2.201", "O -1.376 2.431 3.302", "H -0.888 0.562 -3.853", "H 1.730 -1.619 -3.666", "H -1.583 -0.730 -0.953", "H -0.917 2.085 -1.967", "H -1.119 3.405 1.878", "H 0.224 5.136 -1.432", "H 1.474 -3.272 -2.053", "H 2.966 -2.674 0.812", "H 2.044 -5.724 0.961", "H -0.733 -2.628 -0.320", "H -2.250 1.221 -0.423", "H -3.477 0.292 -0.069", "H 1.483 -1.146 1.347", "H -0.322 -0.066 1.943", "H -1.820 0.177 1.332", "H -1.328 0.982 2.679", "H -0.676 2.570 3.964", "H -2.210 2.619 3.764"], "saddle 4": ["O 1.906 0.624 -2.739", "Si 0.662 -0.309 -2.219", "O 1.091 -1.662 -1.439", "O -0.246 -0.859 -3.461", "O -0.121 0.726 -1.246", "Si -1.105 1.057 0.004", "F -1.958 2.425 -0.027", "O -1.190 -0.006 1.242", "Si -0.290 -1.099 2.032", "O -1.121 -2.496 1.925", "O -0.155 -0.478 3.542", "O 1.163 -1.319 1.319", "O 0.237 1.995 0.874", "Si 1.806 2.329 0.448", "O 2.580 0.910 0.754", "O 2.024 2.814 -1.078", "O 2.212 3.530 1.464", "O -1.741 -3.160 -2.860", "O -0.241 2.267 3.234", "O -2.557 0.219 -0.734", "O -2.695 -2.255 -0.507", "H 2.610 0.270 -3.302", "H 1.200 -1.649 -0.462", "H -0.498 -0.271 -4.189", "H -0.740 -3.337 2.221", "H 0.400 -0.902 4.215", "H 1.788 -0.553 1.258", "H 3.502 0.780 0.482", "H 2.062 2.124 -1.781", "H 3.072 3.969 1.384", "H -1.126 -3.909 -2.827", "H -1.203 -2.402 -3.175", "H -0.264 1.340 3.577", "H -0.017 2.183 1.994", "H -1.118 2.652 3.406", "H -2.620 -0.844 -0.656", "H -2.862 0.497 -1.613", "H -2.294 -2.669 -1.318", "H -2.155 -2.533 0.260"]}, "run_times": ["search by a learned potential (OrbMol-v2) plus a model of solvation (39 atoms): 926 s on 32 vCPUs (Intel Xeon).", "convergence of saddles, with the descents to their ends, by B3LYP-D4 in C-PCM water, in PySCF, 9 runs (39 atoms): 1,521 to 4,034 s each on 16 vCPUs (AMD EPYC).", "relaxation of the lowest candidates by B3LYP-D4 in C-PCM water, in PySCF, 7 runs (26 to 39 atoms): 125 to 2,260 s each on 16 vCPUs (AMD EPYC, Intel Xeon).", "vibrations by B3LYP-D4 in C-PCM water, in PySCF, 17 runs (26 to 39 atoms): 688 to 1,975 s each on 32 vCPUs (AMD EPYC, Intel Xeon).", "def2-TZVPD single points in PySCF, in four functionals in SMD water, and in ωB97M-V also in C-PCM and a vacuum, 9 runs (39 atoms): 978 to 1,912 s each on 16 vCPUs (AMD EPYC, Intel Xeon).", "search by a learned potential (OrbMol-v2) plus a model of solvation, 3 runs (13 to 26 atoms): 276 to 701 s each on 16 vCPUs (AMD EPYC).", "relaxation of the lowest candidates by B3LYP-D4 in C-PCM water, in PySCF, 3 runs (3 to 13 atoms): 17 to 107 s each on 4 vCPUs (AMD EPYC).", "vibrations by B3LYP-D4 in C-PCM water, in PySCF, 3 runs (3 to 13 atoms): 7 to 149 s each on 4 vCPUs (AMD EPYC, Intel Xeon).", "search by a learned potential (OrbMol-v2) plus a model of solvation, 2 runs (3 to 9 atoms): 10 to 208 s each on 4 vCPUs (AMD EPYC).", "relaxation of the lowest candidates by B3LYP-D4 in C-PCM water, in PySCF (20 atoms): 284 s on 8 vCPUs (AMD EPYC).", "vibrations by B3LYP-D4 in C-PCM water, in PySCF (20 atoms): 768 s on 16 vCPUs (AMD EPYC).", "def2-TZVPD single points in PySCF, in four functionals in SMD water, and in ωB97M-V also in C-PCM and a vacuum (26 atoms): 890 s on 8 vCPUs (Intel Xeon).", "def2-TZVPD single points in PySCF, in four functionals in SMD water, and in ωB97M-V also in C-PCM and a vacuum, 4 runs (3 to 20 atoms): 18 to 906 s each on 4 vCPUs (AMD EPYC, Intel Xeon)."]}